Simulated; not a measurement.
{"formula": "BaAl2Sb2O7", "space_group": "R32", "property": "surface energy and band edges", "of": {"face": "(1 0 -1 1)", "termination": "half a plane of Ba, with O at 0.32 Å beneath it as cut"}, "method": {"name": "r²SCAN on a slab", "program": "dft"}, "notes": ["The cut leaves half of one plane on each side, and a face that ends in a whole plane can have very different values.", "The cut breaks 6.7 Ba–O (2.79 Å) and 4.5 Sb–O (1.96 Å) bonds per nm², for the two new faces together.", "The slab is bare and stoichiometric. A learned potential (PET-OMat) chose its cut and starting positions, from which r²SCAN relaxed it, with its middle held.", "The values leave out spin–orbit coupling.", "The remaining notes are on the crystal's structure and ground state.", "The gap in r²SCAN is typically 20 to 30% too narrow, by our tests."], "caution": "Some of these results are doubtful; see the notes after them.", "values": {"surface_energy_J_per_m2": null, "ionisation_energy_eV": null, "electron_affinity_eV": null}, "structure": {"cell": {"a": 5.461, "c": 24.014}, "sites": [["Ba", "3a", 0, 0, 0], ["Al", "6c", 0, 0, 0.4286], ["Sb", "6c", 0, 0, 0.2205], ["O", "3b", 0, 0, 0.5], ["O", "18f", -0.0001, 0.5899, 0.0691]], "relaxed_in": "r²SCAN", "starting_structure": "a calculated one from the Materials Project", "slab": {"atoms": 72, "thickness_A": 13.9, "surface_cell": {"a": 5.46, "b": 16.32, "gamma": 90.0}}}, "ground_state": {"method": "r²SCAN", "program": "dft", "energy_above_hull_meV_per_atom": 2, "magnetic_order": "none"}, "notes_on_the_results": {"notes": ["More than 3.5 Å below the face, neighbouring atoms move 0.6 Å against each other as the slab relaxes, so it may no longer be a piece of this crystal. So its figures are unreliable, and none is given as a value."], "on_the_method": {"known_error": "None applies, since it gives no value."}}, "run_times": {"this_property": ["The learned potential PET-OMat, first guess at the structure, which DFT may not use (12 atoms): 8 s on 4 vCPUs (AMD EPYC).", "The learned potential PET-OMat, screening and relaxations of candidate slabs, 3 runs (at most 128 atoms): from 2.5 min (1 face) to 14 min (13 faces) on 16 vCPUs, summing to 20 min.", "r²SCAN relaxation in a fixed cell (48 atoms, 6 k-points, cell with vacuum, 6 steps): 2.2 min on 4 vCPUs (Intel Xeon 6975P-C).", "r²SCAN relaxation in a fixed cell, 4 runs (cell with vacuum): from 30 s (36 atoms, 6 k-points, 7 steps) to 48 s (72 atoms, 6 k-points, 6 steps) on 16 vCPUs (AMD EPYC), summing to 2.8 min.", "r²SCAN single point, 5 runs: from 20 s (36 atoms, 6 k-points, cell with vacuum) to 66 s (48 atoms, 12 k-points, cell with vacuum) on 4 vCPUs, summing to 2.9 min.", "r²SCAN single point, 8 runs: from 19 s (48 atoms, 6 k-points, cell with vacuum) to 3.6 min (60 atoms, 70 k-points, cell with vacuum) on 16 vCPUs (AMD EPYC), summing to 8.7 min.", "r²SCAN single point with band energies, 2 runs (12 k-points, cell with vacuum): 85 s (60 atoms, bands at 22 k-points) and 96 s (72 atoms, bands at 18 k-points) on 16 vCPUs (AMD EPYC).", "r²SCAN single point with band energies, 2 runs (12 atoms, bands at 1 k-point): 6 s (32 k-points) and 7 s (36 k-points) on 4 vCPUs (AMD EPYC).", "HSE06 single point with band energies (12 atoms, 36 k-points, bands at 2 k-points): 21 s on 16 vCPUs (AMD EPYC).", "HSE06 single point, 2 runs (6 k-points, cell with vacuum): 12 min (36 atoms) and 16 min (48 atoms) on 16 vCPUs (AMD EPYC).", "Together these used 17 vCPU-hours.", "These runs were for 4 cuts of its faces together."]}}